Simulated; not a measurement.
{"step": "cyclo[C(C(C)2)CHCHC(CH2)CHCH]* → cyclo[C(CC)CHCHC(CH2)CHCH]* + C*", "face": "Ru(0001)", "about": "Part of a network of reactions for the thermal atomic layer deposition of Ru on itself. The slab was cut from the crystal at rev-vdW-DF2's lattice (a = 2.711, c = 4.276 Å), and is 6.4 Å thick, with its lowest 50% of atoms held. In rev-vdW-DF2's tests of this slab with Cl, CO and an adatom, a finer k-mesh than the energies' moved an energy of adsorption by up to 0.01 eV (0.5%), a wider cell (where the site was the same) by 0.01 eV (0.6%), and more held layers by 0.07 eV (3.3%), where the percentages are of those energies' mean size.", "method": "Plane-wave PAW DFT in our DFT code. rev-vdW-DF2 made the structures and vibrations, from starts that learned potentials proposed, and r²SCAN+rVV10, optB88-vdW and RPBE are single points on those structures. optB88-vdW is close kin to rev-vdW-DF2, so their agreement shows little, and RPBE has no dispersion, so it binds large fragments too weakly. A star marks what is adsorbed. Each fragment is alone in its cell on a clean face, where a film that grows is crowded and rough. Energies are electronic, with no zero-point energy unless they say so. The slab is Ru100, with its lowest 50 atoms held, in a cell of 1.59 nm² by 22.5 Å, with a dipole correction. Its k-mesh is 2×2 shifted for structures and 3×3 shifted for energies, which are extrapolated from a Gaussian smearing of 0.2 eV. Each energy had a search for lower electronic states. rev-vdW-DF2's also tested for a magnet, and the other methods have spin only where it found one. Wavenumbers are with the slab held still, so by the reduced mass the stretch of a bond to one of its atoms is too low, by up to about half where that atom is much the lighter. Reactants and products are each at their lowest found, and apart, from runs that aren't among those timed here. Atoms count as bonded within 1.22 times the sum of their covalent radii plus 0.1 Å, and hollows of different stacking aren't told apart.", "search": "The learned potential PET-MAD began 18 scans and 40 guesses with the bonds half made, and refined the lowest, which it also tried at 24 other places. Another learned potential climbed from 32 copies of the lowest tops. DFT tried 2 of the lowest paths, and a lower one may exist. Moves between sites and conformers are taken to be faster than the step. One calculator jumped between all these structures, which is the likely cause of any warning on its trajectory's energy.", "known_errors": ["Against 15 barriers of small molecules on Ru, Rh, Ir and NiAl, derived from measurements (three are those of functionals that match molecular beams, one of them RPBE), the mean absolute error was 0.41 eV (46% of the mean size) in rev-vdW-DF2, 0.50 (55%) in r²SCAN+rVV10, 0.35 (39%) in optB88-vdW and 0.16 (18%) in RPBE. On average rev-vdW-DF2 put the 7 from the gas 0.56 eV (77%) too low, the 5 splittings on the surface 0.29 eV (31%) too low and the 3 recombinations 0.28 eV (22%) too high. In rev-vdW-DF2, 29 differences between them of over 0.2 eV (0.87 on average) were 58% off, and 86% had the right sign. So rev-vdW-DF2 missed our pass mark (0.2 eV and 25%, with differences under 50% off and 85% right in sign). RPBE met it. Trends between faces are barely tested. No measured case had a halogen, a precursor or a large ligand, or was on Mo or a silicide.", "A random 162 steps were searched again on PET-MAD alone, about three times as hard and from another seed. In rev-vdW-DF2 its top was over 0.1 eV lower (about 14% of a typical barrier) in 24, and that much higher in 11. Only 10 of the lower ones were converged saddles that lead to the products, and those were at most 0.5 eV lower.", "As a test of the program alone, VASP made r²SCAN+rVV10 single points on the same structures for 1099 steps of smaller fragments without spin. Its barriers differed from our DFT code's by a mean 0.004 eV (0.6% of their mean size), and by at most 0.03."], "outcome": "The top is a saddle that was converged on DFT's forces, with a negative curvature along its mode. DFT relaxations from its two sides gave the structures before and after it. Those could stop at 0.05 eV/Å, so either may be a shelf and no true minimum.", "top_above_the_reactants_eV": {"rev-vdW-DF2": 1.06, "r²SCAN+rVV10": 1.06, "optB88-vdW": 1.03, "RPBE": 1.11, "range": "0.08 eV, 8% of their mean size (0.03 eV without RPBE)"}, "reaction_energy_eV": {"rev-vdW-DF2": 0.01, "r²SCAN+rVV10": -0.12, "optB88-vdW": 0.02, "RPBE": 0.01, "range": "0.14 eV, of values near zero (0.14 eV without RPBE)", "signs": "too near zero to tell"}, "rates": {"about": "By transition-state theory, at kT/h over the highest in free energy of the top and the two sides, with no tunnelling, diffusion or count of equivalent paths. Where two fragments meet, a constant is per site, and is to be multiplied by both coverages. The adsorbate's atoms vibrate harmonically on a rigid slab, with imaginary modes and those under 50 cm⁻¹ raised to that, which understates the entropy of what is loosely bound.", "°C": [200, 300, 400], "forward": {"rev-vdW-DF2_zero_point_change_to_the_top_eV": -0.08, "rev-vdW-DF2_prefactor_over_the_top_at_300_°C_per_s": "1.5e+13", "log10_rate_constant_per_s": {"rev-vdW-DF2": [2.7, 4.6, 5.9], "r²SCAN+rVV10": [2.7, 4.6, 5.9], "optB88-vdW": [3.0, 4.8, 6.1], "RPBE": [2.1, 4.1, 5.6], "range": [0.9, 0.7, 0.5], "range_without_RPBE": [0.3, 0.2, 0.2]}}, "backward": {"rev-vdW-DF2_zero_point_change_to_the_top_eV": 0.0, "rev-vdW-DF2_prefactor_over_the_top_at_300_°C_per_s": "4.0e+12", "log10_rate_constant_per_s": {"rev-vdW-DF2": [1.4, 3.4, 4.8], "r²SCAN+rVV10": [0.0, 2.3, 3.8], "optB88-vdW": [1.8, 3.7, 5.0], "RPBE": [0.9, 3.0, 4.4], "range": [1.8, 1.4, 1.2], "range_without_RPBE": [1.8, 1.4, 1.2]}}}, "in_rev-vdW-DF2": {"apart": {"cyclo[C(C(C)2)CHCHC(CH2)CHCH]*": "C to 3 Ru (×2); C to 1 Ru (×7)", "C*": "C to 3 Ru", "cyclo[C(CC)CHCHC(CH2)CHCH]*": "C to 3 Ru (×2); C to 1 Ru (×7)"}, "along_the_path": {"before": {"eV_against_the_top_on_the_structures_mesh": -1.05, "parting_C2–C3_Å": 1.5, "bonded": "C to 3 Ru (×2); C to 1 Ru (×7)"}, "top": {"eV_against_the_top_on_the_structures_mesh": 0.0, "parting_C2–C3_Å": 2.39, "bonded": "C to 3 Ru (×2); C to 1 Ru (×8)"}, "after": {"eV_against_the_top_on_the_structures_mesh": -0.49, "parting_C2–C3_Å": 3.21, "bonded": "C to 3 Ru (×2); C to 2 Ru; C to 1 Ru (×7)"}}, "at_the_top": {"bonds_to_the_slab_Å": {"C1–Ru(s)": [2.01, 2.09, 2.17], "C2–Ru(s)": [2.13], "C3–Ru(s)": [1.9, 1.92, 2.05], "C4–Ru(s)": [2.54], "C5–Ru(s)": [2.18], "C7–Ru(s)": [2.39], "C9–Ru(s)": [2.16], "C10–Ru(s)": [2.25], "C13–Ru(s)": [2.33], "C15–Ru(s)": [2.25]}, "own_bonds_Å": {"C1–C2": 1.36, "C2–C4": 1.42, "C4–C5": 1.45, "C5–C7": 1.43, "C7–C9": 1.45, "C9–C10": 1.44, "C9–C13": 1.46, "C4–C15": 1.47, "C13–C15": 1.42}, "bader_charge_e": -1.48, "bader_charges_e": {"C1": -0.42, "C2": -0.18, "C3": -0.58, "C4": -0.01, "C5": -0.1, "C7": -0.11, "C9": -0.07, "C10": -0.17, "C13": -0.09, "C15": -0.09}, "work_function_eV": {"clean": 5.29, "with_it": 4.73}, "d_band_centre_of_the_bonded_atoms_when_clean_eV": -1.46, "largest_move_of_a_slab_atom_Å": 0.15, "wavenumbers_cm-1": "114i 84 146 269 283 294 313 348 358 377 398 432 448 461 501 538 543 580 583 632 702 707 751 775 788 833 859 908 943 954 1051 1102 1112 1212 1221 1277 1348 1361 1371 1396 1410 1451 2955 2980 3048 3050 3077 3094", "structure_Å": "C1 0.00 0.00 1.38; C2 1.11 -0.38 2.08; C3 1.47 -2.53 1.10; C4 2.43 0.15 2.18; C5 2.61 1.59 2.23; H6 1.77 2.21 2.56; C7 3.92 2.15 2.12; H8 4.04 3.22 2.36; C9 5.11 1.32 2.16; C10 6.42 1.93 2.14; H11 6.49 2.98 2.45; H12 7.26 1.31 2.46; C13 4.92 -0.12 2.25; H14 5.76 -0.72 2.60; C15 3.62 -0.70 2.27; H16 3.48 -1.71 2.64; Ru(s) -1.32 -0.80 0.09; Ru(s) 0.10 1.61 0.05; Ru(s) 1.49 -0.79 0.02; Ru(s) 0.04 -3.21 0.06; Ru(s) 2.93 -3.21 0.06; Ru(s) 2.83 1.63 0.06; Ru(s) 5.61 1.57 0.07; Ru(s) 4.27 -0.82 0.12"}}, "notes": ["Whatever has over nine atoms other than H is in a wider cell than the rest. Each energy is taken against its own cell's clean slab."], "run_times": ["a search for a fragment's poses with the learned potential PET-MAD (116 atoms): 759 s on 16 vCPUs (AMD EPYC).", "a search for a step's saddles with the learned potential PET-MAD (116 atoms): 734 s on 16 vCPUs (AMD EPYC).", "rev-vdW-DF2 search for a saddle and its ends in our DFT code, with the learned potential PET-MAD choosing the steps (116 atoms): 1,384 s on 16 vCPUs (AMD EPYC).", "rev-vdW-DF2 relaxation of a slab in our DFT code (100 atoms): 82 s on 16 vCPUs (AMD EPYC).", "rev-vdW-DF2 single point on a slab in our DFT code, with a search for lower electronic states, 3 runs (100 to 116 atoms): 38 to 959 s each on 16 vCPUs (AMD EPYC).", "r²SCAN+rVV10 single point on a slab in our DFT code, with a search for lower electronic states, 2 runs (100 to 116 atoms): 295 to 465 s each on 16 vCPUs (AMD EPYC).", "optB88-vdW single point on a slab in our DFT code, with a search for lower electronic states, 2 runs (100 to 116 atoms): 97 to 152 s each on 16 vCPUs (AMD EPYC).", "RPBE single point on a slab in our DFT code, with a search for lower electronic states, 2 runs (100 to 116 atoms): 71 to 118 s each on 16 vCPUs (AMD EPYC).", "searches for saddles and their ends with a learned potential, and not DFT (116 atoms): 19 s on one shared H100.", "rev-vdW-DF2 force constants of an adsorbate by finite differences in our DFT code, 3 runs (116 atoms): 1,382 to 1,800 s each on 16 vCPUs (AMD EPYC)."]}